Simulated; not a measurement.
{"formula": "TaMnIrAl", "space_group": "F-43m", "property": "band gap", "method": {"name": "HSE06, without phonons or spin–orbit coupling, but for the values that name the coupling", "program": "dft", "known_error": "In our tests on eight compounds of Cr, Fe, Co or Ni without moments, HSE06's gap was always wider than the measured one, by 0.5 to 2.3 eV, about as much as it lay above plain r²SCAN's."}, "notes": ["In our tests on eight semiconductors of Ru or Ir, HSE06's gaps were 0.3 eV wider than measured on average, and r²SCAN's were the nearer in six.", "The change that spin–orbit coupling makes to the gap is from HSE06 made self-consistent with it."], "structure": {"cell": {"a": 6.078}, "sites": [["Ta", "4a", 0, 0, 0], ["Mn", "4c", 0.25, 0.25, 0.25], ["Ir", "4d", 0.75, 0.75, 0.75], ["Al", "4b", 0.5, 0.5, 0.5]], "relaxed_in": "r²SCAN", "starting_structure": "a calculated one from the Open Quantum Materials Database"}, "values": {"band_gap_eV": 0.96, "gap_type": "indirect", "valence_top_at": "Γ", "conduction_bottom_at": "X", "least_direct_gap_eV": 1.5, "least_direct_gap_at": "X", "band_gap_with_spin_orbit_eV": 0.96, "least_direct_gap_with_spin_orbit_eV": 1.38}, "ground_state": {"method": "r²SCAN", "program": "dft", "energy_above_hull_meV_per_atom": 0, "band_gap_eV": 0.28, "band_gap_with_spin_orbit_eV": 0.27, "magnetic_order": "none"}, "run_times": {"this_property": ["HSE06 single point with band energies (4 atoms, 7×7×7 k-mesh, bands at 1 k-point): 12 s on 16 vCPUs (AMD EPYC).", "HSE06 single point (4 atoms, 4×4×4 k-mesh): 6 s on 16 vCPUs (AMD EPYC).", "HSE06+SOC single point (4 atoms, 4×4×4 k-mesh): 16 s on 16 vCPUs (AMD EPYC).", "Together these used 9.1 vCPU-minutes."]}}